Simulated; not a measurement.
{"formula": "BaBiAlSe4", "space_group": "P2_1/m", "property": "spin–orbit splittings at the band edges", "method": {"name": "r²SCAN with spin–orbit coupling", "program": "dft", "known_error": "In our tests on 11 semiconductors with no atom heavier than tellurium, r²SCAN's split-off energies were typically 5% under the measured ones (in Carrier and Wei, arXiv:cond-mat/0403409), while its gaps are usually too narrow, and its spin splittings have had only one test against measurement (Sakano et al., arXiv:1205.3005)."}, "notes": ["The bands, and so the gap, were made self-consistent with spin–orbit coupling, with no atom moved.", "The crystal has an inversion, which with time reversal keeps every level twofold, so no band's spins are split.", "Coordinates of k are in the reciprocal axes of the conventional cell.", "The remaining notes are on the crystal's structure and ground state.", "Without spin–orbit coupling, the gap in r²SCAN+rVV10 of a compound of Pb, Bi or Po can be far wider than the real one, as it is in PbTe and Bi₂Te₃.", "With spin–orbit coupling a gap in r²SCAN+rVV10 is usually too narrow, so it needn't be nearer the real one than the gap without."], "structure": {"cell": {"a": 6.877, "b": 7.056, "c": 8.725, "beta": 107.96}, "sites": [["Ba", "2e", 0.2444, 0.25, 0.4411], ["Bi", "2e", 0.2685, 0.25, 0.9635], ["Al", "2e", 0.726, 0.25, 0.8174], ["Se", "2e", 0.9239, 0.25, 0.6409], ["Se", "2e", 0.9371, 0.25, 0.0878], ["Se", "4f", 0.5052, 0.0086, 0.2297]], "relaxed_in": "r²SCAN+rVV10", "starting_structure": "a calculated one from the Alexandria database"}, "values": {"r²SCAN_gap_without_the_coupling_eV": 1.69, "r²SCAN_gap_with_the_coupling_eV": 1.3, "valence_top_at": "Γ", "conduction_bottom_at": "near k = (0, 0.31, 0.5)", "valence_spin_splitting_meV": 0, "valence_spin_splitting_coefficient_α_eV_Å": 0, "conduction_spin_splitting_meV": 0, "conduction_spin_splitting_coefficient_α_eV_Å": 0}, "ground_state": {"method": "r²SCAN+rVV10", "program": "dft", "energy_above_hull_meV_per_atom": 75, "magnetic_order": "none"}, "notes_on_the_results": {"notes": ["Without the coupling, neither edge is a threefold level that lies clear of the other bands, so no split-off energy is given."]}, "run_times": {"this_property": ["r²SCAN single point, 2 runs (14 atoms): 12 s (24 k-points) and 34 s (96 k-points) on 4 vCPUs (AMD EPYC).", "r²SCAN single point with band energies, 2 runs (14 atoms, 24 k-points): 12 s (bands at 44 k-points) and 14 s (bands at 76 k-points) on 16 vCPUs (AMD EPYC).", "r²SCAN+SOC single point with band energies (14 atoms, 24 k-points, with a search for the band edges over many further k-points): 38 s on 16 vCPUs (AMD EPYC).", "Together these used 20 vCPU-minutes."]}}